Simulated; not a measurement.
{"formula": "Y3Cu2In3", "space_group": "P-62m", "property": "optical response and colour of a metal", "method": {"name": "r²SCAN", "program": "dft", "known_error": "In our tests on 21 metals, its reflectance near 633 nm missed the measured one by 4 percentage points in the median, but by 19 to 28 in copper, TiN and AuAl₂, and in an earlier test by 38 in VN."}, "notes": ["The spectrum is that of independent particles, without local fields or spin–orbit coupling. The free electrons' damping isn't calculated, but taken as 0.1 eV. The transitions between bands are smeared by 0.1 eV, and their lifetimes, which would smooth peaks and dips, are left out.", "A reflectance is a flat surface's at normal incidence, and the colour is that of its mirror reflection in daylight. They and ε are means over polarisations. The film is free-standing and has that mean ε, and the sunlight is AM1.5G. The sphere is far smaller than the wavelength, and a value for a range is a mean over photon energy. The dip is the lowest clear local minimum from 390 to 750 nm, and its place is only rough.", "r²SCAN puts the filled d bands of Cu too high, so any transitions from them begin too low, in a true metal by some tenths of an eV.", "The lowest plasmon is taken as the first energy at which ε₁ rises through zero with an ε₂ under 2, or under 5 if that zero is sharp. The strongest peak of energy loss can lie far higher. Over 8 eV ε₁ often grazes zero, so the plasmon can be many eV wide, and another zero could have counted. Its energy hasn't been tested against measurement."], "values": {"unscreened_plasma_energy_of_free_electrons_eV": 4.13, "least_unscreened_plasma_energy_over_polarisations_eV": 3.16, "polarisation_of_plasmon_and_onset": "along c", "lowest_plasmon_eV": 12.72, "interband_onset_eV": null, "reflectance_percent": {"450 nm": 46, "550 nm": 47, "633 nm": 61, "650 nm": 62}, "permittivity_at_633_nm": {"ε1": -6.7, "ε2": 16}, "dip_in_reflectance": {"wavelength_nm": 430, "reflectance_percent": 44}, "interband_ε2": {"0.5 eV": 37, "0.75 eV": 19, "1 eV": 29, "1.25 eV": 33, "1.5 eV": 27, "2 eV": 14, "3 eV": 13, "5 eV": 5.2}, "plasmonic_quality_−ε1/ε2_at_633_nm": 0.42, "colour_CIELAB": {"L*": 76, "a*": 5, "b*": 4, "C*": 7}, "sunlight_absorbed_by_an_opaque_piece_percent": 41, "daylight_through_a_10_nm_film_percent": 31, "width_of_hyperbolic_range_eV": 0.0, "absorption_of_a_small_sphere_in_water_um2_per_um3": {"400 to 700 nm": 19, "700 to 1350 nm": 4.8}, "mean_interband_ε2_from_800_to_2500_nm": 27}, "structure": {"cell": {"a": 7.477, "c": 3.78}, "sites": [["Y", "3f", 0.4105, 0, 0], ["Cu", "2d", "1/3", "2/3", 0.5], ["In", "3g", 0.7582, 0, 0.5]], "relaxed_in": "r²SCAN", "starting_structure": "a calculated one from the Alexandria database"}, "ground_state": {"method": "r²SCAN", "program": "dft", "energy_above_hull_meV_per_atom": 49, "magnetic_order": "none"}, "notes_on_the_results": {"notes": ["The free electrons' plasma energy is 4.13 eV (3.2 across c and 5.6 along c). The plasmon is given for light polarised along c, where the crystal conducts best. That polarisation's ε₁ first rises through zero at 2.17 eV, but with an ε₂ of 6.3 that is too damped to count as a plasmon. The lowest zero that is sharp, or has little loss, is the plasmon at 12.72 eV.", "Up to 8 eV, the mean ε₂ of the transitions between bands has a local peak of 34 at 1.2 eV. For light polarised along c, the ε₂ of the transitions between bands is already over 1 at 0.3 eV, the lowest energy that is looked at, so no onset is given. A clear window, in which it stays under 1 just above the plasmon, is looked for only where the plasmon lies under 5 eV.", "At 633 nm, depending on the polarisation, it reflects 62% across c and 59% along c, a contrast of 3 points.", "Between 0.5 and 5 eV, a small sphere of it in water absorbs with its most prominent peak at 2.10 eV, where its cross-section for each volume is 21 μm² per μm³ and ε is −2.2 + 6.1i for the polarisation that absorbs most. By 5 eV that cross-section has risen further, to 106. The sphere's plasmon needs ε₁ near −3.5 and a small ε₂.", "From 0.74 eV to 1.58 eV, ε₁ is negative for one polarisation and positive for another, and that is the widest of several such stretches. But to count as hyperbolic it has to be larger in size than ε₂ in both, and no such range is 0.05 eV wide. Within that stretch it comes nearest at 0.89 eV, where ε is 12 + 31i across c and −21 + 12i along c."]}, "run_times": {"this_property": ["r²SCAN single point with independent-particle optics (8 atoms, 432 k-points, 124 bands, k·p interpolation between the k-points): 89 s on 4 vCPUs (AMD EPYC)."]}}